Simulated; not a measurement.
{"material": "amorphous Sn₃₆Zr₂₆Mg₂₀Ga₁₈ oxide", "nominal_atomic_percent": {"Ga": 6.64, "Mg": 7.38, "O": 63.1, "Sn": 13.28, "Zr": 9.59}, "how_its_cells_were_made": "The learned potential PET-MAD-S 1.6 cooled 6 melts of about 99 atoms (starting temperature 3700 to 4300 K) at 81 to 94 K/ps, with its pressure corrected to DFT's, to 45% of their starting temperature, and then to 300 K in a few ps. VASP, in r²SCAN+rVV10 without spin, then relaxed each glass's atoms and volume at 0 K. Springs kept the hot anions from pairing. So fast a quench leaves more disorder than a real glass has, and the composition may really crystallise or unmix.", "cell": "Number 6 of 6. One cell's values scatter about the glass's.", "atoms_in_the_cell": {"Ga": 8, "Mg": 8, "O": 66, "Sn": 14, "Zr": 9}, "structure": {"method": "A learned potential's quench, last relaxed in r²SCAN+rVV10 by our DFT code.", "cubic_cell_side_angstrom": 10.82, "positions_angstrom": {"Ga": [[4.85, 10.69, 5.01], [0.42, 9.0, 7.37], [3.07, 5.54, 3.61], [0.48, 7.31, 2.06], [1.67, 1.42, 7.38], [1.42, 4.96, 0.55], [1.41, 6.26, 7.97], [2.03, 10.22, 2.1]], "Mg": [[4.39, 4.24, 9.41], [10.1, 2.42, 0.98], [4.72, 1.87, 7.12], [6.94, 8.28, 5.92], [5.17, 2.88, 4.23], [9.76, 6.31, 5.39], [4.65, 8.38, 3.03], [9.97, 0.86, 8.96]], "O": [[2.82, 9.09, 3.26], [1.76, 6.16, 9.89], [8.42, 9.95, 2.83], [0.38, 7.64, 3.9], [8.67, 0.68, 7.38], [3.35, 6.91, 4.9], [0.97, 10.66, 8.14], [4.82, 6.27, 10.45], [0.57, 9.62, 5.61], [0.23, 10.3, 2.85], [8.37, 1.22, 1.17], [10.58, 8.66, 9.18], [6.48, 5.78, 5.57], [7.18, 1.73, 3.73], [3.64, 9.55, 5.8], [4.21, 1.49, 5.23], [6.99, 6.38, 1.49], [2.96, 2.74, 7.42], [9.9, 5.51, 9.63], [0.25, 2.28, 8.15], [6.13, 3.76, 10.6], [9.59, 0.49, 4.84], [7.89, 3.32, 8.39], [9.43, 2.54, 10.0], [8.71, 5.56, 7.17], [6.2, 8.0, 4.11], [0.55, 4.73, 7.12], [4.53, 8.44, 1.08], [10.66, 7.2, 7.11], [10.21, 2.59, 2.96], [2.22, 6.32, 1.88], [2.07, 1.22, 2.67], [5.59, 9.43, 9.25], [2.11, 8.05, 7.19], [6.46, 4.23, 3.17], [9.63, 7.93, 1.28], [8.56, 4.0, 1.27], [1.47, 8.62, 0.94], [7.89, 7.02, 10.04], [10.73, 5.62, 1.46], [5.42, 4.66, 7.75], [7.08, 9.41, 0.86], [6.14, 1.23, 8.75], [4.66, 6.1, 2.76], [4.36, 3.02, 2.33], [3.68, 0.15, 8.14], [8.42, 10.66, 9.8], [5.24, 10.34, 3.28], [3.78, 2.27, 10.01], [3.35, 4.4, 0.48], [1.1, 3.16, 0.65], [2.85, 0.13, 0.39], [2.95, 5.44, 7.38], [7.91, 8.52, 7.69], [8.77, 8.03, 5.18], [10.81, 0.18, 0.1], [5.23, 7.67, 7.13], [6.31, 2.58, 6.13], [1.28, 1.99, 5.58], [4.02, 4.38, 5.06], [6.5, 10.43, 6.12], [8.73, 5.55, 3.8], [5.84, 1.01, 0.6], [1.54, 4.72, 4.26], [3.01, 8.64, 9.55], [8.69, 3.31, 5.49]], "Sn": [[7.92, 1.37, 5.66], [4.6, 0.44, 9.95], [0.45, 1.29, 3.93], [2.1, 8.44, 4.99], [8.9, 5.93, 0.69], [6.8, 6.24, 3.58], [7.17, 4.27, 6.8], [7.24, 10.34, 8.2], [9.13, 7.13, 8.47], [3.91, 8.99, 7.75], [2.13, 3.93, 6.0], [9.78, 9.34, 4.2], [3.13, 7.25, 0.24], [4.58, 5.92, 6.36]], "Zr": [[1.33, 9.82, 10.06], [6.18, 7.91, 10.79], [9.87, 3.85, 8.38], [5.26, 4.63, 1.38], [6.77, 0.27, 2.27], [8.47, 3.56, 3.34], [9.12, 9.95, 0.84], [2.92, 2.36, 1.05], [7.41, 2.25, 10.27]]}}, "density": {"method": "The volume that VASP's r²SCAN+rVV10 gave after the learned potential's quench.", "known_error": "It was 4% from the measured density (root mean square) in 45 oxide glasses and dense films.", "g_per_cm3": 5.63}, "thermal_conductivity": {"method": "Calculated by the harmonic theory of Allen and Feldman, in r²SCAN+rVV10 without spin, by our plane-wave PAW DFT code. That relaxed the cell's atoms again at its volume, to 0.003 eV/Å, and found its force constants by perturbation theory, at 500 eV and Γ. They were interpolated to 4×4×4 wavevectors, with the long-ranged forces of the Born charges. A mode's diffusivity sums its couplings to the others by the heat flux, and we gave that sum's delta function a Gaussian's standard deviation of 1.1 meV, which is four spacings of the lower half of the modes. The modes have Bose–Einstein statistics, and the structure is frozen at every temperature. Anharmonicity, the long free paths of sound waves, any electrons' heat and a film's interfaces are left out.", "known_error": "It usually reads low, and it failed its check on films. For about 55 bulk oxide glasses at room temperature, it gave a median 0.8 of the measured value, and 0.65 to 1.1 for eight in ten. About a quarter of those were measured as diffusivities, which we multiplied by our own heat capacities. For 19 oxide and nitride films the median was 0.8 too, but that range was 0.5 to 1.6, and it predicted the changes between one laboratory's films no better than assuming none. In–Zn and In–Ga–Zn oxides read 0.45 to 0.75, and no oxide of Hf or Zr could be checked. Other temperatures are nearly unchecked, and the cold values can be much lower still, as Si₃N₄'s was at 100 K.", "at_300_k_w_per_m_k": 0.939, "along_x_y_and_z_at_300_k_w_per_m_k": [0.941, 0.931, 0.945], "by_temperature_w_per_m_k": {"100 K": 0.463, "150 K": 0.649, "200 K": 0.781, "250 K": 0.874, "300 K": 0.939, "400 K": 1.02, "500 K": 1.06, "600 K": 1.09}}, "dielectric_response": {"method": "Perturbation theory in r²SCAN+rVV10 by our DFT code, on a shifted 2×2×2 mesh, with the ions' part from the harmonic modes at Γ. One soft mode can dominate that part in a cell.", "known_error": "These weren't themselves checked against measurements. In 356 oxide cells both constants were a median 2% above those of a method in VASP, whose static constant erred by about 25% against measured oxides. That one was 1.6 to 1.8 times too high for five of nine films with much La or Zr, and only 0.4 to 0.6 of the four highest measured constants, those of Nb₂O₅, SrTa₂O₆, LaLuO₃ and a bismuth borate.", "electronic_dielectric_constant": 4.07, "static_dielectric_constant": 17.2, "mean_born_charges_e": {"Ga": 3.08, "Mg": 2.22, "O": -2.18, "Sn": 4.07, "Zr": 4.96}}, "run_times": ["r²SCAN+rVV10 relaxation, perturbation theory with a field and Allen–Feldman sums in our DFT code (105 atoms): 651 s on 16 vCPUs (AMD EPYC)."]}